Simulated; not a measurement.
{"stack_from_the_bottom_up": "Cu(111) | about 10 Å of melt-quenched Ti3SiN4 | Cu(111)", "subject": "The electrical resistance and the adhesion of a thin melt-quenched film between two conductors, as at the floor of a via in a chip's wiring.", "series": ["Conductors on both sides of about 10 Å of melt-quenched Ti3SiN4 (what changes is the conductor)", "Liners between two crystals of Cu(111) (what changes is the liner, which is one sheet, a film of about 1 nm, or a few such films)"], "method": {"structure": "Plane-wave PAW r²SCAN in our DFT code, at 0 K, with a smooth cutoff centred on 510 eV and no spin–orbit coupling. The slab has 204 atoms and 78 Å², with vacuum beyond it and a dipole correction. Its crystals share one plane lattice, at which each bulk was relaxed along the normal. Each lead's outer planes keep that bulk's spacing, and the upper ones move as one block. The rest was relaxed with 10 k-points in the plane and 0.2 eV of Gaussian smearing, without spin.", "search": "The film's atoms were placed at random and heated to 4750 K between frozen leads, at a chosen density, on the learned potential PET-MAD-XS. It was cooled at once or within up to 7 ps (with every mass set to 40 u), and then briefly warmed to 700 K with the leads and its thickness free. Of 45 such quenches, PET-MAD picked the lowest that kept both leads whole and were nowhere much ordered, or else the least ordered. r²SCAN relaxed 3, which can order one further, and its lowest is given. So they're small samples of a very fast quench, chosen against order, and neither the film's lowest form nor a deposited film.", "resistance": "Landauer transmission at zero bias between two semi-infinite perfect crystals, from plane-wave PAW DFT in our DFT code, in r²SCAN, PBEsol and LAK (the meta-GGA of Lebeda, Aschebrock and Kümmel), all on one structure. The junction's potential comes from a slab of 344 atoms, with about 15 Å or more of each crystal, k-points that span 38 Å or more, a Gaussian smearing of 0.1 eV and no search for lower electronic states. Each crystal's potential comes from a bulk run of its own. The plane waves fade out smoothly around 510 eV in r²SCAN, 480 eV in PBEsol and 570 eV in LAK. The conductance per area, G, is averaged over the electrons' energies at 300 K, with the atoms at rest, and is summed over 74 inequivalent k-points in r²SCAN, on a fixed mesh of 12×12. With G₁ and G₂ the perfect crystals' ballistic conductances, the specific resistance is 1/G − (1/G₁ + 1/G₂)/2, a formula that takes the arriving electrons' directions to be randomised. 1 fΩ m² is 10⁻¹⁵ Ω m².", "adhesion": "The stack is parted at the weakest rigid cut that was found, which may run through the film, along one of its faces or just inside a lead. The rigid work of separation leaves each half's atoms as they were. The potentials ranked 83 partings, and r²SCAN their best. The relaxed work is the same cut's, and is lowered by any energy that the quenched film frees by rearranging, so that cut or another may relax to much less. The whole film is also parted rigidly from each lead, which strips off any of its light atoms that have bonded to that lead, and can leave one with no neighbour. Each half keeps the stack's plane lattice, and for the relaxed work was shaken and relaxed by r²SCAN, with no search for reconstructions. The energies are single points with 22 k-points and 0.15 eV of smearing, extrapolated to none, each with a search for lower electronic states, which tries other magnetic orders in r²SCAN only. PBEsol and RPBE use r²SCAN's structures, scaled evenly to their own mean volume of the two leads."}, "checks_and_errors": {"resistance": "This method missed its lab check. On sharp joins of 27 pairs of elemental metals, the main method differed from the resistances measured in cold, mostly sputtered multilayers by a factor of 1.8 on average, with 16 too high, and several off by over threefold. A magnet counted by a quarter of the sum of its two spins' resistances. Without the 4 pairs that mix most in those samples the mean factor was 1.6. Where two pairs' measurements differ by over 75%, it ordered them rightly 83% of the time. Through a layer of h-BN it was many orders of magnitude under the one measurement, whose transferred sheet may not have been in clean contact. We found no usable measurement for a conducting liner, a residue or a compound's join. As a second code, SIESTA with TBtrans repeated 88 of our smaller junctions in PBEsol, on the same structures and by the same formula. Of those, 53 had a liner or residue, and 81 were drawn at random. It gave no result on 2 more. It hadn't finished 2 more. Our DFT code's whole resistance differed from SIESTA's by a median 1.9%, and by at most 17%.", "adhesion": "Works of adhesion missed our lab check, on 12 similar pairs, nearly all with Cu. Clean cells at 0 K differed from the measurements, most of which were made hot, by 99% of their size on average (10 too high).", "our_tests_of_these_stacks": "In 12 stacks without a quenched film, longer leads with refined k-points moved the resistance by under 4%, but by 9% through graphene, and in eight denser k-points moved the work by under 1%. The other samples show how much the arrangement matters. No wider repeat or slower quench was tried.", "limits": "Each sample is one small periodic patch, whose atoms are at rest. Semilocal functionals can make an oxide or a nitride conduct too well."}, "layers_in_r²SCAN": {"lower Cu": {"crystal": "fcc", "surface_cells": 14, "principal_strains_in_the_plane_percent": [0.0, 0.0], "strain_along_the_normal_percent": 0.0}, "Ti3SiN4": {"atoms": {"Ti": 24, "Si": 8, "N": 32}, "atoms_per_nm2": 82.6, "range_of_their_heights_A": 8.43}, "upper Cu": {"crystal": "fcc", "surface_cells": 14, "principal_strains_in_the_plane_percent": [0.0, 0.0], "strain_along_the_normal_percent": 0.0, "least_angle_between_its_closest_rows_and_those_of_the_crystal_below_deg": 0, "orientation": "the lower lead's"}}, "resistance": {"by_method": {"r²SCAN": {"specific_resistance_fOhm_m2": 5.24, "conductance_per_fOhm_m2": 0.1629, "perfect_crystal's_ballistic_conductance_per_fOhm_m2": 1.12, "percent_of_channels_reflected": 85.4, "change_in_the_resistance_on_every_other_k_point_percent": -0.1}, "PBEsol": {"specific_resistance_fOhm_m2": 4.77, "conductance_per_fOhm_m2": 0.1764, "perfect_crystal's_ballistic_conductance_per_fOhm_m2": 1.11, "percent_of_channels_reflected": 84.2, "change_in_the_resistance_on_every_other_k_point_percent": 0.0}, "LAK": {"specific_resistance_fOhm_m2": 5.4, "conductance_per_fOhm_m2": 0.1588, "perfect_crystal's_ballistic_conductance_per_fOhm_m2": 1.12, "percent_of_channels_reflected": 85.8, "change_in_the_resistance_on_every_other_k_point_percent": 0.0}}, "range_across_methods_as_percent_of_their_mean": 12.3, "what_it_adds_to_a_via_of_10_by_10_nm_in_r²SCAN_ohm": 52.4}, "adhesion": {"the weakest cut": {"rigid_work_of_separation_J_m2": {"r²SCAN": 1.95, "PBEsol": 2.13, "RPBE": 1.33}, "relaxed_work_of_separation_J_m2": {"r²SCAN": 1.36, "PBEsol": 1.53, "RPBE": 0.75}, "where": "The cut parts the whole film cleanly from the upper lead.", "work_functions_of_the_relaxed_faces_in_r²SCAN_eV": {"lower half": 4.17, "upper half": 4.85}}, "lower Cu | Ti3SiN4": {"rigid_work_of_parting_the_whole_film_from_that_lead_J_m2": {"r²SCAN": 2.66, "PBEsol": 2.83, "RPBE": 2.02}}, "Ti3SiN4 | upper Cu": {"rigid_work_of_parting_the_whole_film_from_that_lead_J_m2": {"r²SCAN": 1.95, "PBEsol": 2.13, "RPBE": 1.33}}}, "other_samples": [{"r²SCAN_energy_over_the_given_form_J_m2": 0.018, "r²SCAN_specific_resistance_fOhm_m2": 6.08, "r²SCAN_rigid_work_of_separation_J_m2": 2.13, "r²SCAN_relaxed_work_of_separation_J_m2": 1.78, "notes": ["The film is partly ordered.", "The cut parts the whole film cleanly from the lower lead.", "As the halves relaxed, none of the film's 64 atoms moved by over 0.5 Å, and the furthest went 0.4 Å."]}, {"upper_lead's_orientation": "turned by 180° about the normal from the given form's", "r²SCAN_energy_over_the_given_form_J_m2": 0.351, "r²SCAN_specific_resistance_fOhm_m2": 4.86, "r²SCAN_rigid_work_of_separation_J_m2": 2.2, "r²SCAN_relaxed_work_of_separation_J_m2": 1.7, "notes": ["The film is disordered, apart from any layering.", "The cut parts the whole film cleanly from the lower lead.", "As the halves relaxed, 3 of the film's 64 atoms moved by over 0.5 Å, and the furthest went 0.9 Å."]}], "bonds_and_charges_in_r²SCAN": {"Ti3SiN4": {"its_atoms": {"Si": {"atoms": 8, "mean_bader_charge_e": 1.85}, "Ti": {"atoms": 24, "mean_bader_charge_e": 1.86}, "N": {"atoms": 32, "mean_bader_charge_e": -1.79}}, "their_neighbours": {"N-N": {"shortest_A": 2.42}, "N-Si": {"shortest_A": 1.71, "within_2.18_A": {"for_each_atom": 0.6, "mean_A": 1.76}}, "N-Ti": {"shortest_A": 1.89, "within_2.59_A": {"for_each_atom": 3.5, "mean_A": 2.08}}, "N-Cu": {"shortest_A": 1.97, "within_2.44_A": {"for_each_atom": 0.2, "mean_A": 2.03}}, "Si-N": {"shortest_A": 1.71, "within_2.18_A": {"for_each_atom": 2.5, "mean_A": 1.76}}, "Si-Si": {"shortest_A": 2.35, "within_2.66_A": {"for_each_atom": 0.5, "mean_A": 2.36}}, "Si-Ti": {"shortest_A": 2.56, "within_3.07_A": {"for_each_atom": 2.9, "mean_A": 2.79}}, "Si-Cu": {"shortest_A": 2.25, "within_2.92_A": {"for_each_atom": 1.9, "mean_A": 2.46}}, "Ti-N": {"shortest_A": 1.89, "within_2.59_A": {"for_each_atom": 4.7, "mean_A": 2.08}}, "Ti-Si": {"shortest_A": 2.56, "within_3.07_A": {"for_each_atom": 1.0, "mean_A": 2.79}}, "Ti-Ti": {"shortest_A": 2.7, "within_3.48_A": {"for_each_atom": 5.5, "mean_A": 3.05}}, "Ti-Cu": {"shortest_A": 2.51, "within_3.32_A": {"for_each_atom": 1.3, "mean_A": 2.93}}}, "the_leads'_atoms_that_it_touches_beyond_that_range": {"Cu": {"atoms": 27, "mean_bader_charge_e": -0.07}}}, "the leads' deeper relaxed planes": {"lower Cu": {"Cu": {"atoms": 28, "mean_bader_charge_e": 0.0}}, "upper Cu": {"Cu": {"atoms": 28, "mean_bader_charge_e": 0.0}}}, "net_bader_charge_e_per_nm2": {"lower Cu": -2.8, "Ti3SiN4": 2.6, "upper Cu": 0.2}}, "notes": ["The film is disordered, apart from any layering: in its most ordered slice of 16 heavy atoms, the strongest Bragg peak off the normal has 0.80 of a lattice's amplitude, against 0.70 for random places.", "Of its 32 N atoms, the lower lead bonds to none and the upper to 5.", "As the halves relaxed, 4 of the film's 64 atoms moved by over 0.5 Å, and the furthest went 0.8 Å.", "r²SCAN found moments of up to 0.8 μB in the rigid lower half, counting the slab's far faces.", "PBEsol found moments of up to 0.6 μB in the rigid lower half, counting the slab's far faces.", "RPBE found moments of up to 0.7 μB in the rigid lower half, counting the slab's far faces."], "structure": {"about": "The relaxed slab. Its first 28 atoms and its next 28 are perfect crystal, which the lower and the upper lead continue.", "cell_A": [[8.7588, 0.0, 0.0], [2.1897, 8.8496, 0.0], [0.0, 0.0, 42.0]], "atoms_A": [["Cu", 5.839, 5.057, 8.564], ["Cu", 5.839, 7.585, 8.564], ["Cu", 3.65, 1.264, 8.564], ["Cu", 3.65, 3.793, 8.564], ["Cu", 3.65, 6.321, 8.564], ["Cu", 1.46, 0.0, 8.564], ["Cu", 1.46, 2.528, 8.564], ["Cu", 1.46, 5.057, 8.564], ["Cu", 10.219, 7.585, 8.564], ["Cu", 8.029, 1.264, 8.564], ["Cu", 8.029, 3.793, 8.564], ["Cu", 8.029, 6.321, 8.564], ["Cu", 5.839, 0.0, 8.564], ["Cu", 5.839, 2.528, 8.564], ["Cu", 5.109, 6.321, 6.5], ["Cu", 2.92, 0.0, 6.5], ["Cu", 2.92, 2.528, 6.5], ["Cu", 2.92, 5.057, 6.5], ["Cu", 2.92, 7.585, 6.5], ["Cu", 0.73, 1.264, 6.5], ["Cu", 9.489, 3.793, 6.5], ["Cu", 9.489, 6.321, 6.5], ["Cu", 7.299, 0.0, 6.5], ["Cu", 7.299, 2.528, 6.5], ["Cu", 7.299, 5.057, 6.5], ["Cu", 7.299, 7.585, 6.5], ["Cu", 5.109, 1.264, 6.5], ["Cu", 5.109, 3.793, 6.5], ["Cu", 1.384, 3.189, 32.784], ["Cu", 10.143, 5.718, 32.784], ["Cu", 10.143, 8.246, 32.784], ["Cu", 7.953, 1.925, 32.784], ["Cu", 7.953, 4.454, 32.784], ["Cu", 7.953, 6.982, 32.784], ["Cu", 5.763, 0.661, 32.784], ["Cu", 5.763, 3.189, 32.784], ["Cu", 5.763, 5.718, 32.784], ["Cu", 5.763, 8.246, 32.784], ["Cu", 3.574, 1.925, 32.784], ["Cu", 3.574, 4.454, 32.784], ["Cu", 3.574, 6.982, 32.784], ["Cu", 1.384, 0.661, 32.784], ["Cu", 2.114, 1.925, 34.848], ["Cu", 2.114, 4.454, 34.848], ["Cu", 2.114, 6.982, 34.848], ["Cu", 8.683, 0.661, 34.848], ["Cu", 8.683, 3.189, 34.848], ["Cu", 8.683, 5.718, 34.848], ["Cu", 8.683, 8.246, 34.848], ["Cu", 6.493, 1.925, 34.848], ["Cu", 6.493, 4.454, 34.848], ["Cu", 6.493, 6.982, 34.848], ["Cu", 4.303, 0.661, 34.848], ["Cu", 4.303, 3.189, 34.848], ["Cu", 4.303, 5.718, 34.848], ["Cu", 4.303, 8.246, 34.848], ["Cu", 8.067, 1.217, 14.8], ["Cu", 8.059, 3.867, 14.82], ["Cu", 7.999, 6.271, 14.756], ["Cu", 5.853, 0.045, 14.696], ["Cu", 5.834, 2.541, 14.76], ["Cu", 5.771, 5.09, 14.854], ["Cu", 5.824, 7.609, 14.819], ["Cu", 3.638, 1.252, 14.631], ["Cu", 3.656, 3.732, 15.018], ["Cu", 3.642, 6.413, 14.735], ["Cu", 1.47, 0.038, 14.796], ["Cu", 1.522, 2.587, 14.674], ["Cu", 1.514, 5.097, 14.804], ["Cu", 10.214, 7.554, 14.669], ["Cu", 7.313, 2.532, 12.71], ["Cu", 7.264, 5.046, 12.714], ["Cu", 7.294, 7.582, 12.678], ["Cu", 5.124, 1.28, 12.645], ["Cu", 5.083, 3.799, 12.759], ["Cu", 5.116, 6.325, 12.717], ["Cu", 5.101, 8.834, 12.666], ["Cu", 2.925, 2.557, 12.65], ["Cu", 2.924, 5.051, 12.727], ["Cu", 2.918, 7.598, 12.647], ["Cu", 0.74, 1.269, 12.67], ["Cu", 9.477, 3.813, 12.702], ["Cu", 9.461, 6.31, 12.667], ["Cu", 7.308, 0.012, 12.664], ["Cu", 6.558, 3.794, 10.646], ["Cu", 6.567, 6.321, 10.628], ["Cu", 4.382, 0.01, 10.616], ["Cu", 4.382, 2.548, 10.619], ["Cu", 4.38, 5.061, 10.646], ["Cu", 4.387, 7.581, 10.614], ["Cu", 2.197, 1.269, 10.614], ["Cu", 2.18, 3.81, 10.622], ["Cu", 2.183, 6.325, 10.632], ["Cu", 0.003, 0.011, 10.605], ["Cu", 8.76, 2.54, 10.624], ["Cu", 8.744, 5.055, 10.624], ["Cu", 8.757, 7.594, 10.615], ["Cu", 6.578, 1.278, 10.609], ["Cu", 7.981, 6.972, 26.636], ["Cu", 5.87, 0.58, 26.645], ["Cu", 5.703, 3.276, 26.502], ["Cu", 5.753, 5.775, 26.83], ["Cu", 5.858, 8.244, 26.452], ["Cu", 3.606, 1.905, 26.616], ["Cu", 3.612, 4.435, 26.648], ["Cu", 3.606, 6.949, 26.339], ["Cu", 1.302, 0.65, 26.298], ["Cu", 1.418, 3.211, 26.554], ["Cu", 10.166, 5.723, 26.832], ["Cu", 10.212, 8.147, 26.73], ["Cu", 7.947, 1.91, 26.421], ["Cu", 7.846, 4.478, 26.566], ["Cu", 8.649, 5.704, 28.729], ["Cu", 8.715, 8.243, 28.716], ["Cu", 6.507, 1.941, 28.611], ["Cu", 6.495, 4.435, 28.708], ["Cu", 6.502, 7.035, 28.693], ["Cu", 4.339, 0.65, 28.639], ["Cu", 4.311, 3.15, 28.664], ["Cu", 4.258, 5.731, 28.706], ["Cu", 4.307, 8.253, 28.485], ["Cu", 2.109, 1.904, 28.584], ["Cu", 2.129, 4.403, 28.722], ["Cu", 2.164, 6.98, 28.74], ["Cu", 8.715, 0.697, 28.604], ["Cu", 8.676, 3.183, 28.556], ["Cu", 9.403, 4.43, 30.728], ["Cu", 9.419, 6.975, 30.743], ["Cu", 7.245, 0.67, 30.714], ["Cu", 7.238, 3.176, 30.719], ["Cu", 7.202, 5.724, 30.747], ["Cu", 7.228, 8.25, 30.75], ["Cu", 5.05, 1.912, 30.724], ["Cu", 5.022, 4.44, 30.72], ["Cu", 5.022, 6.993, 30.714], ["Cu", 2.846, 0.651, 30.67], ["Cu", 2.849, 3.157, 30.737], ["Cu", 2.834, 5.698, 30.764], ["Cu", 2.864, 8.266, 30.709], ["Cu", 0.664, 1.929, 30.697], ["Si", 4.909, 3.77, 22.142], ["Ti", 10.013, 7.516, 21.382], ["Ti", 4.755, 8.764, 18.47], ["Si", 7.969, 7.616, 16.564], ["N", 2.174, 4.649, 18.122], ["N", 9.387, 7.409, 17.682], ["Ti", 4.766, 1.176, 16.923], ["N", 4.186, 3.702, 20.596], ["Ti", 5.407, 5.333, 24.346], ["Ti", 8.542, 8.777, 18.997], ["Ti", 2.888, 2.191, 20.233], ["N", 2.818, 8.139, 22.585], ["N", 9.947, 6.299, 23.834], ["Ti", 4.661, 8.541, 23.668], ["N", 3.842, 7.022, 18.126], ["Si", 6.065, 8.127, 20.989], ["Ti", 2.914, 6.174, 23.038], ["N", 1.411, 3.447, 24.475], ["Ti", 4.03, 5.723, 19.748], ["N", 6.738, 8.15, 17.79], ["N", 8.119, 5.091, 18.842], ["Ti", 0.781, 0.934, 21.441], ["Ti", 2.405, 7.936, 17.113], ["N", 6.71, 1.232, 24.99], ["N", 8.211, 1.907, 22.806], ["Ti", 6.607, 1.287, 21.542], ["N", 7.702, 4.916, 24.48], ["Si", 2.547, 3.134, 17.163], ["N", 2.514, 5.974, 20.934], ["N", 6.446, 1.648, 17.982], ["N", 1.086, 2.798, 20.224], ["N", 6.808, 2.968, 20.346], ["Si", 7.174, 2.593, 16.602], ["N", 2.193, 1.625, 22.808], ["Ti", 9.184, 5.402, 17.274], ["N", 5.156, 4.714, 18.185], ["Ti", 3.716, 5.403, 17.033], ["N", 6.293, 4.738, 22.519], ["Ti", 5.248, 0.506, 23.914], ["N", 4.217, 6.803, 24.465], ["N", 2.472, 0.189, 20.407], ["N", 6.222, 7.881, 22.712], ["N", 8.637, 5.939, 21.319], ["Ti", 10.198, 8.665, 24.138], ["N", 5.225, 2.203, 22.872], ["Ti", 6.953, 2.988, 23.959], ["Ti", 7.922, 6.449, 23.01], ["N", 5.889, 6.533, 20.193], ["Ti", 9.838, 4.76, 19.961], ["Ti", 7.128, 4.963, 20.671], ["Si", 9.425, 4.972, 24.82], ["Si", 0.643, 1.839, 16.641], ["N", 3.558, 0.771, 24.962], ["N", 8.796, 8.396, 22.74], ["Ti", 8.158, 2.069, 19.225], ["N", 3.853, 4.446, 23.33], ["Si", 0.818, 1.948, 23.897], ["Ti", 5.304, 3.037, 19.04], ["Ti", 3.324, 2.689, 24.072], ["N", 7.966, 0.316, 20.246], ["Ti", 6.505, 6.148, 18.241], ["N", 0.836, 0.698, 17.933], ["N", 3.43, 1.999, 18.289], ["N", 5.143, 0.334, 20.436]]}, "run_times": ["r²SCAN relaxation of a bulk crystal, in our DFT code (1 atoms): 4 s on 8 vCPUs (AMD EPYC).", "r²SCAN relaxation of the bulk crystals on their common plane lattice, in our DFT code (1 atoms): 8 s on 8 vCPUs (AMD EPYC).", "melting and quenching of the film with the learned potentials PET-MAD-XS and PET-MAD (204 atoms): 1,913 s on 16 vCPUs (AMD EPYC).", "r²SCAN relaxation of the stack, in our DFT code, 3 runs (204 atoms): 52 to 98 s each on one H200.", "r²SCAN single point, in our DFT code, 23 runs (70 to 204 atoms): 34 to 250 s each on one H200.", "search for the weakest rigid cut with the learned potentials PET-MAD-XS and PET-MAD, 3 runs (204 atoms): 157 to 233 s each on 16 vCPUs (AMD EPYC).", "r²SCAN relaxation of one of the parted halves, in our DFT code, 8 runs (70 to 134 atoms): 9 to 91 s each on one H200.", "PBEsol relaxation of a bulk crystal, in our DFT code (1 atoms): 6 s on 8 vCPUs (AMD EPYC).", "PBEsol single point, in our DFT code, 7 runs (70 to 204 atoms): 22 to 80 s each on one H200.", "RPBE relaxation of a bulk crystal, in our DFT code (1 atoms): 6 s on 8 vCPUs (AMD EPYC).", "RPBE single point, in our DFT code, 7 runs (70 to 204 atoms): 21 to 85 s each on one H200.", "r²SCAN transmission in our DFT code, 3 runs (344 atoms): 174 to 183 s each on one H200.", "PBEsol transmission in our DFT code (344 atoms): 153 s on one H200.", "LAK transmission in our DFT code (344 atoms): 282 s on one H200."]}